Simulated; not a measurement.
{"formula": "CsBiS2", "space_group": "P2_1/c", "property": "lattice thermal conductivity", "of": {"temperature_K": 300}, "method": {"name": "the phonons' Boltzmann equation with three-phonon, four-phonon and isotope scattering, and wave-like tunnelling between branches, on forces from r²SCAN+rVV10", "program": "The DFT code, phono3py 4.13 and FourPhonon 1.3, with our own scripts for the force constants", "known_error": "In our test of r²SCAN near 300 K on 7 crystals with such strongly damped phonons, it was typically a factor of 1.4 from the measured value, and mostly too low."}, "notes": ["The crystal is taken as perfectly ordered, and any mixing of its elements on one kind of site, as in a solid solution, would usually lower the conductivity, and greatly if their masses differ widely.", "The conductivity is a mean over directions, for the perfect lattice as it is at 0 K, whether or not that survives to this temperature.", "The force constants were fitted to the forces in 86 randomly displaced supercells, with Born charges found by perturbation theory with r²SCAN.", "The strongest bonds set the cubic forces' share, which says little of a loosely held atom.", "The carriers' medians are weighted by the heat that each mode carries, and that of the free path needn't be the product of the other two. These medians follow whichever modes still carry the heat, so more scattering can raise them.", "Branches are counted from the lowest at each wavevector.", "The phonons' mesh has 441 wavevectors, and a listed mode's share of the heat is that of all its equivalent wavevectors together. The modes nearest Γ also stand for the longer waves that the mesh misses, so their shares, and those of the lowest frequencies, depend on the mesh. The four-phonon rates are sampled at random, so the lifetime and share of a mode that is scattered mostly that way can be far off.", "Tunnelling between branches is in the conductivity, and is left out of the shares of the heat and of the medians.", "An element's sites are numbered in the order in which the structure lists them.", "Wavevectors q are in the reciprocal axes of the conventional cell.", "The vibrations are calculated without spin–orbit coupling, which can shift them with such heavy atoms.", "The remaining notes are on the crystal's structure and ground state.", "Without spin–orbit coupling, the gap in r²SCAN+rVV10 of a compound of Pb, Bi or Po can be far wider than the real one, as it is in PbTe and Bi₂Te₃.", "With spin–orbit coupling a gap in r²SCAN+rVV10 is usually too narrow, so it needn't be nearer the real one than the gap without."], "caution": "Some of these results are doubtful; see the notes after them.", "values": {"conductivity_W_per_m_K": 0.44, "conductivity_by_axis_W_per_m_K": {"a": 0.31, "b": 0.5, "c": 0.5}, "isotopically_pure_conductivity_W_per_m_K": 0.44, "conductivity_in_100_nm_grains_W_per_m_K": 0.4, "conductivity_by_axis_within_one_100_nm_grain_W_per_m_K": {"a": 0.29, "b": 0.45, "c": 0.45}, "frequency_below_which_heat_is_carried_in_100_nm_grains_cm-1": {"50%": 26, "90%": 173}, "percent_of_heat_by_the_lowest_three_branches_in_100_nm_grains": 58, "lattice_thermal_diffusivity_mm2_per_s": 0.37, "isochoric_heat_capacity_MJ_per_m3_K": 1.19, "heat_carriers": {"median_free_path_nm": 6.5, "median_speed_km_per_s": 1.3, "median_lifetime_ps": 4.7, "percent_of_heat_capacity_that_carries_half_the_heat": 1.0}, "frequency_below_which_heat_is_carried_cm-1": {"50%": 22, "90%": 164}, "percent_of_heat_by_frequency_cm-1": {"0 to 25": 55, "25 to 50": 23, "50 to 75": 8, "75 to 100": 2, "100 to 125": 0, "125 to 150": 1, "150 to 175": 3, "175 to 200": 1, "200 to 225": 0, "225 to 250": 2, "over 250": 4}, "percent_of_heat_by_branch": {"1": 17, "2": 24, "3": 22, "4": 3, "5": 3, "6": 2, "7 to 48": 29}, "modes_that_carry_the_most_heat": [{"branch": 3, "at": "q = (0, 1/7, 0)", "equivalent_wavevectors": 2, "frequency_cm-1": 15, "speed_km_per_s": 2.9, "lifetime_ps": 20, "percent_of_heat": 3.2}, {"branch": 3, "at": "q = (0, 0, 1/9)", "equivalent_wavevectors": 2, "frequency_cm-1": 16, "speed_km_per_s": 3.0, "lifetime_ps": 17, "percent_of_heat": 3.0}, {"branch": 3, "at": "q = (1/7, 1/7, 0)", "equivalent_wavevectors": 4, "frequency_cm-1": 20, "speed_km_per_s": 2.5, "lifetime_ps": 10, "percent_of_heat": 2.5}, {"branch": 3, "at": "q = (0, 1/7, 1/9)", "equivalent_wavevectors": 4, "frequency_cm-1": 22, "speed_km_per_s": 2.9, "lifetime_ps": 8.0, "percent_of_heat": 2.3}, {"branch": 3, "at": "q = (1/7, 0, 0)", "equivalent_wavevectors": 2, "frequency_cm-1": 14, "speed_km_per_s": 2.2, "lifetime_ps": 19, "percent_of_heat": 2.3}, {"branch": 2, "at": "q = (0, 1/7, 0)", "equivalent_wavevectors": 2, "frequency_cm-1": 9, "speed_km_per_s": 1.8, "lifetime_ps": 34, "percent_of_heat": 2.2}, {"branch": 2, "at": "q = (1/7, 0, −1/9)", "equivalent_wavevectors": 2, "frequency_cm-1": 10, "speed_km_per_s": 1.7, "lifetime_ps": 31, "percent_of_heat": 2.1}, {"branch": 2, "at": "q = (0, 0, 1/9)", "equivalent_wavevectors": 2, "frequency_cm-1": 9, "speed_km_per_s": 1.7, "lifetime_ps": 35, "percent_of_heat": 2.0}], "heat_capacity_weighted_anharmonic_linewidth_percent_of_frequency": 6.2, "cubic_forces_at_classical_thermal_displacements_percent_of_harmonic": 22, "four_phonon_percent_of_heat_carrying_phonons_scattering": 17, "tunnelling_percent_of_conductivity": 33}, "structure": {"cell": {"a": 7.756, "b": 9.572, "c": 7.315, "beta": 101.67}, "sites": [["Cs", "4e", 0.1327, 0.0668, 0.285], ["Bi", "4e", 0.4174, 0.6657, 0.3543], ["S", "4e", 0.1903, 0.7477, 0.5376], ["S", "4e", 0.3228, 0.0888, 0.8024]], "relaxed_in": "r²SCAN+rVV10", "starting_structure": "a calculated one from the Materials Project"}, "ground_state": {"method": "r²SCAN+rVV10", "program": "dft", "energy_above_hull_meV_per_atom": 30, "magnetic_order": "none"}, "notes_on_the_results": {"notes": ["The conductivity would be 15% higher without four-phonon scattering, and unchanged in the relaxation-time approximation.", "Our own correction for the longest sound waves, which phono3py's mesh samples poorly, gives 9% of the conductivity.", "The grains' walls are taken to scatter every phonon. The conductivity in grains includes 0.15 W/(m K) of tunnelling, which was calculated again with the walls' scattering added to the modes' widths. The values by axis within one grain include tunnelling.", "Tunnelling isn't calculated again for the mean values without four-phonon scattering and with one isotope of each element, but is held at 0.14 W/(m K).", "By the fitted force constants, the lowest optical mode at Γ is 30 cm⁻¹, with 61% of its kinetic energy on Bi, 27% on Cs and 13% on S (11% on S1); and the lowest mode of the waves that double the cell, at q = (0, 1/2, 0), is 20 cm⁻¹, with 52% of its kinetic energy on Bi, 35% on Cs and 13% on S. Under 40 cm⁻¹ the fit can be off by tens of cm⁻¹, and can hide a weak instability. A mode can be low because its atoms are heavy, so these shares needn't show which atom is held most loosely.", "At 300 K its phonons are strongly damped. Heat then also shifts their frequencies, which is left out, and can change the value by a third or more.", "A separate calculation of its harmonic spectrum, by frozen waves, found no imaginary mode at its own wavevectors.", "The remaining notes are on the crystal's structure and ground state.", "The crystal lies 30 meV per atom above another structure of this formula, one built by analogy with a form of RbBiS₂, in space group R-3m."]}, "run_times": {"this_property": ["Drawing of randomly displaced supercells: 1 s on 4 vCPUs (Intel Xeon).", "r²SCAN+rVV10 single point, 90 runs: from 8 s (48 atoms, 4 k-points) to 32 s (80 atoms, 2×2×2 k-mesh) on 16 vCPUs, summing to 25 min.", "r²SCAN DFPT permittivity and Born charges with their ground state (16 atoms, 36 k-points, further k-points of its own for the field's response): 40 s on 16 vCPUs (AMD EPYC).", "phono3py and FourPhonon, phonon Boltzmann transport with three-phonon scattering and randomly sampled four-phonon processes, after a fit of force constants to given forces (16 atoms, 441 three-phonon q-points): 4.2 min on 16 vCPUs (AMD EPYC).", "Together these used 7.8 vCPU-hours."]}}